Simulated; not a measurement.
{"material": "P6/mmm LaCu₂(0001) on Im-3m W(110)", "family": "joints between two conductors", "design": {"substrate": "W", "film": "LaCu2", "fit": 1}, "method": "One abrupt interface between two stoichiometric slabs in vacuum, at 0 K, with the film strained to the substrate. Indices are on the axes of each space group's standard setting. Each crystal was relaxed beforehand in r²SCAN+rVV10 in VASP. The learned potential PET-MAD ranked its faces and endings, and with D3 chose the arrangement, and but for magnetic metals and some other magnets set the film's thinning and inner displacements and each slab's far face, which DFT holds as they are. r²SCAN+rVV10 in our DFT code (PAW, 480 eV, dipole correction) relaxed up to 6 Å on each side of the interface, and the same atoms of each slab alone, for up to three pairs of endings. The values are those of the pair with the highest work of separation less the cost of its two cuts, which is the potential's less what the bare slabs gain in DFT.", "check_against_measurements": {"summary": "The works were compared with published values for 30 pairs. The 6 pairs of solid elements, whose values rest on estimated surface energies, were 0.27 J/m² off (root mean square), but the 24 of a metal on a carbide, nitride or boride, mostly measured as liquid drops and then raised by 28% (the median by which the solid metals' calculated surface energies exceed their liquids' measured surface tensions), were 1.3 J/m² too high on average, and their differences hardly beat predicting none (1.15 against 1.26 J/m²). The work functions of 41 faces, nearly all of elements, were 0.31 eV off, and 0.11 eV too low on average. Works between other compounds, and the distance, are unchecked. About a fifth of the library was added after this comparison: most of its magnets, ordered alloys and semimetals, every crystal of over 24 atoms, and those with Pr, Nd or a noble gas.", "properties": {"work of separation": {"bar": "missed, with an error in a change of 1.18 J/m², against a bar of 0.45 and 1.44 for predicting no change", "least_change_taken_as_resolved": "1.45 J/m²"}, "contact potential": {"bar": "missed, with an error in a change of 0.41 eV, against a bar of 0.30 and 0.82 for predicting no change", "least_change_taken_as_resolved": "0.45 eV"}}}, "warnings": ["Nothing tests how far the two crystals would react in time, or whether this interface could be grown. Other faces, endings or oxygen contents can give very different values."], "caution": "Some of these results are doubtful; see the notes after them.", "substrate": {"formula": "W", "space_group": "Im-3m", "lattice_lengths_A": [3.159, 3.159, 3.159], "face": "(110)", "cells_in_the_ending": 1, "outer_planes_before_relaxing": "W, W at 2.2 Å", "bare_work_function_eV": 5.0}, "film": {"formula": "LaCu2", "space_group": "P6/mmm", "lattice_lengths_A": [4.283, 4.283, 3.848], "face": "(0001)", "cells_in_the_ending": 1, "outer_planes_before_relaxing": "Cu₂, La at 1.9 Å", "on_the_relaxed_bare_face": "each element's outermost atom lies at a depth of 0.0 Å for Cu and 1.7 Å for La", "note": "The lattice lengths are the unstrained crystal's, and the bare levels the strained film's.", "bare_work_function_eV": 4.36}, "fit": "3 cells of LaCu₂(0001) on 7 of W(110), with [11-20] along [1-10], in 49.4 Å² and 69 atoms; the film is strained by +4.3% and −0.7% in the plane and −2.5% along its normal", "values": {"work_of_separation_J_per_m2": 3.98, "shortest_distance_across_A": 2.52, "contact_potential_eV": -0.64}, "standard_errors": {}, "definitions": {"work_of_separation_J_per_m2": "The energy to part the interface into two relaxed slabs, with the film still strained.", "shortest_distance_across_A": "The shortest distance between an atom of the substrate and one of the film.", "contact_potential_eV": "The film's work function less the substrate's, on the bare faces that join."}, "search": ["the learned potential PET-MAD, with D3's dispersion, relaxed 32 placings of 2 pairs of endings, and has a work of separation of 4.11 J/m² for this one", "LaCu₂ ends, before relaxing and in one cell of its face, in Cu₂, La at 1.9 Å"], "other_endings": ["in the same DFT with LaCu₂ ending in La, Cu₂ at 1.9 Å, which ranks 1.44 J/m² behind: contact potential −2.24 eV and work of separation 2.53 J/m², with a bare work function of 2.76 eV for LaCu₂ and La–W nearest across (its joined cell's furthest atom, of W, moved 0.13 Å)"], "bonding": "shortest distance across 2.52 Å (Cu–W, the film's atom first); contacts within 1.17 times their covalent radii and 0.7 Å of both atoms' shortest: Cu–W 40.5 per nm² at 2.52–2.97 Å", "structure": {"cell_A": [[-3.648, 2.579, 0.0], [-8.207, -7.738, 0.0], [0.0, 0.0, 35.84]], "symbols": "W W W W W W W W W W W W W W W W W W W W W W W W W W W W W W W W W W W W W W W W W W La Cu Cu La Cu Cu La Cu Cu La Cu Cu La Cu Cu La Cu Cu La Cu Cu La Cu Cu La Cu Cu", "substrate_atoms": 42, "positions_from_the_learned_potential_A": [[-8.21, -3.87, 6.93], [-9.12, -5.16, 9.08], [-8.21, -3.87, 11.31], [-9.12, -5.16, 13.53], [-8.2, -3.86, 15.74], [-9.13, -5.17, 17.88], [-5.47, -3.87, 6.93], [-6.38, -5.16, 9.08], [-5.47, -3.87, 11.31], [-6.38, -5.16, 13.53], [-5.46, -3.85, 15.78], [-6.37, -5.14, 17.88], [-6.38, -1.29, 6.93], [-7.29, -2.58, 9.08], [-6.38, -1.29, 11.31], [-7.29, -2.57, 13.54], [-6.38, -1.29, 15.8], [-7.33, -2.62, 18.04], [-3.65, -1.29, 6.93], [-4.56, -2.58, 9.08], [-3.65, -1.29, 11.31], [-4.56, -2.57, 13.55], [-3.65, -1.29, 15.8], [-4.56, -2.57, 18.03], [-4.56, 1.29, 6.93], [-5.47, 0.0, 9.08], [-4.56, 1.29, 11.31], [-5.47, 0.0, 13.55], [-4.56, 1.29, 15.8], [-5.48, 0.0, 17.99], [-10.03, -6.45, 6.93], [-2.73, 0.0, 9.08], [-1.82, 1.29, 11.31], [-2.74, -0.0, 13.55], [-1.84, 1.27, 15.78], [-2.75, -0.0, 18.03], [-7.29, -6.45, 6.93], [-8.21, -7.74, 9.08], [-7.3, -6.45, 11.31], [-0.0, -0.0, 13.54], [-7.3, -6.46, 15.74], [-8.18, -7.69, 18.04], [-7.62, -2.99, 28.91], [-6.21, -0.99, 27.32], [-5.08, -3.27, 27.32], [-7.63, -2.99, 25.42], [-6.18, -0.96, 23.41], [-5.03, -3.2, 23.54], [-7.63, -2.99, 21.96], [-6.38, -1.27, 19.99], [-5.49, -3.87, 20.0], [-3.67, -1.27, 28.91], [-2.25, 0.73, 27.32], [-4.78, 1.03, 27.32], [-3.68, -1.27, 25.42], [-2.32, 0.65, 23.54], [-4.81, 0.99, 23.44], [-3.66, -1.28, 21.27], [-10.04, -6.43, 20.0], [-4.58, 1.29, 19.98], [-7.92, -7.29, 28.91], [-6.51, -5.29, 27.32], [-9.03, -4.99, 27.32], [-7.93, -7.29, 25.42], [-6.5, -5.26, 23.69], [-9.06, -5.01, 23.69], [-7.95, -7.29, 21.96], [-7.76, -5.11, 20.07], [-9.63, -3.89, 20.08]], "relaxed_positions_A": [[-8.21, -3.87, 6.93], [-9.12, -5.16, 9.08], [-8.21, -3.87, 11.31], [-9.12, -5.16, 13.53], [-8.2, -3.86, 15.75], [-9.12, -5.17, 17.91], [-5.47, -3.87, 6.93], [-6.38, -5.16, 9.08], [-5.47, -3.87, 11.31], [-6.38, -5.16, 13.53], [-5.46, -3.85, 15.79], [-6.38, -5.15, 17.91], [-6.38, -1.29, 6.93], [-7.29, -2.58, 9.08], [-6.38, -1.29, 11.31], [-7.29, -2.57, 13.55], [-6.39, -1.29, 15.8], [-7.32, -2.61, 18.05], [-3.65, -1.29, 6.93], [-4.56, -2.58, 9.08], [-3.65, -1.29, 11.31], [-4.56, -2.57, 13.55], [-3.65, -1.29, 15.78], [-4.56, -2.58, 18.04], [-4.56, 1.29, 6.93], [-5.47, 0.0, 9.08], [-4.56, 1.29, 11.31], [-5.47, 0.0, 13.54], [-4.56, 1.29, 15.8], [-5.47, 0.0, 17.95], [-10.03, -6.45, 6.93], [-2.73, 0.0, 9.08], [-1.82, 1.29, 11.31], [-2.74, -0.0, 13.55], [-1.84, 1.27, 15.79], [-2.74, 0.0, 18.04], [-7.29, -6.45, 6.93], [-8.21, -7.74, 9.08], [-7.3, -6.45, 11.31], [-0.0, -0.0, 13.55], [-7.3, -6.45, 15.75], [-8.18, -7.7, 18.05], [-7.61, -2.99, 29.08], [-6.2, -0.99, 27.49], [-5.08, -3.27, 27.49], [-7.63, -2.99, 25.58], [-6.19, -0.96, 23.6], [-5.04, -3.21, 23.69], [-7.62, -2.98, 22.0], [-6.37, -1.25, 19.95], [-5.49, -3.86, 20.0], [-3.66, -1.27, 29.08], [-2.25, 0.73, 27.49], [-4.77, 1.03, 27.49], [-3.67, -1.27, 25.58], [-2.31, 0.66, 23.69], [-4.8, 0.99, 23.6], [-3.66, -1.28, 21.41], [-10.04, -6.44, 20.0], [-4.59, 1.26, 19.95], [-7.92, -7.29, 29.08], [-6.51, -5.29, 27.49], [-9.03, -4.99, 27.49], [-7.93, -7.29, 25.58], [-6.5, -5.26, 23.84], [-9.06, -5.03, 23.84], [-7.93, -7.3, 22.0], [-7.75, -5.13, 20.09], [-9.61, -3.88, 20.08]], "largest_force_eV_per_A": 0.019}, "notes_on_the_results": {"warnings": ["The joined cell has rearranged, moving an atom of Cu in LaCu₂ by 1.3 Å, and another search could end elsewhere."]}, "run_times": ["structure search with the learned potential PET-MAD and D3 (69 atoms): 87 s on 16 vCPUs (AMD EPYC).", "r²SCAN+rVV10 relaxation of a slab in our DFT code, 3 runs (27 to 69 atoms): 89 to 455 s each on 16 vCPUs (AMD EPYC).", "r²SCAN+rVV10 single point of a slab in our DFT code, 3 runs (27 to 69 atoms): 164 to 652 s each on 16 vCPUs (AMD EPYC, Intel Xeon).", "r²SCAN+rVV10 relaxation of a slab in our DFT code, 2 runs (42 to 69 atoms): 45 to 179 s each on 16 vCPUs (AMD EPYC).", "r²SCAN+rVV10 single point of a slab in our DFT code, 2 runs (42 to 69 atoms): 54 to 195 s each on 16 vCPUs (AMD EPYC)."]}